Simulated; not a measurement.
{"formula": "Fe2Pt3", "space_group": "Fdd2", "property": "Bader charges", "method": {"name": "r²SCAN, with Bader's analysis of the density", "program": "our DFT code", "known_error": "In our tests on over 100 crystals, our DFT code's and VASP's mean charges of an element differed by 0.01 e in the median, and by about 0.3 e at most, in perchlorates, where our DFT code's match a calculation with all the electrons."}, "notes": ["A Bader charge is not an oxidation state: in a salt it's usually smaller, and in an alloy it also counts how the atoms share the space.", "Our own script averages the atoms' charges, and gives any maximum of the density on a bond between two like atoms of a non-metal or metalloid to those atoms.", "Electrons between the atoms, as in an electride, count as an atom's unless the density has a maximum there.", "The values leave out spin–orbit coupling.", "The remaining notes are on the crystal's structure and ground state.", "r²SCAN puts the magnetic metals Cr, Fe and Co too low in energy beside many of their compounds, so one that has been made can seem unstable, most of all where that element is among its competing phases.", "r²SCAN can give a metal moments that are too large, or that the real one lacks, and can choose the wrong order."], "structure": {"cell": {"a": 9.347, "b": 13.047, "c": 4.744}, "sites": [["Fe", "16b", 0.0283, 0.2012, 0], ["Pt", "8a", 0, 0, 0.0366], ["Pt", "16b", 0.0456, 0.1046, 0.5271]], "relaxed_in": "r²SCAN", "starting_structure": "a calculated one from the Alexandria database"}, "values": {"mean_charges_e": {"Fe": 0.88, "Pt": -0.58}, "mean_basin_volumes_Å3": {"Fe": 9.9, "Pt": 17.5}}, "ground_state": {"method": "r²SCAN", "program": "our DFT code", "energy_above_hull_meV_per_atom": 86, "magnetic_order": "ferromagnetic"}, "run_times": {"this_property": ["Our DFT code, r²SCAN single point with Bader charges (10 atoms, 648 k-points, spin-polarised): 64 s on 16 vCPUs (AMD EPYC)."]}}